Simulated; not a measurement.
{"formula": "BaAu6Sb4", "space_group": "P-6", "property": "optical response and colour of a metal", "method": {"name": "r²SCAN", "program": "dft", "known_error": "In our tests on 21 metals, its reflectance near 633 nm missed the measured one by 4 percentage points in the median, but by 19 to 28 in copper, TiN and AuAl₂, and in an earlier test by 38 in VN."}, "notes": ["The spectrum is that of independent particles, without local fields or spin–orbit coupling. The free electrons' damping isn't calculated, but taken as 0.1 eV. The transitions between bands are smeared by 0.1 eV, and their lifetimes, which would smooth peaks and dips, are left out.", "A reflectance is a flat surface's at normal incidence, and the colour is that of its mirror reflection in daylight. They and ε are means over polarisations. The film is free-standing and has that mean ε, and the sunlight is AM1.5G. The sphere is far smaller than the wavelength, and a value for a range is a mean over photon energy.", "r²SCAN puts the filled d bands of Au too high, so any transitions from them begin too low, in a true metal by some tenths of an eV.", "The lowest plasmon is taken as the first energy at which ε₁ rises through zero with an ε₂ under 2, or under 5 if that zero is sharp. The strongest peak of energy loss can lie far higher. Over 8 eV ε₁ often grazes zero, so the plasmon can be many eV wide, and another zero could have counted. Its energy hasn't been tested against measurement."], "values": {"unscreened_plasma_energy_of_free_electrons_eV": 3.41, "least_unscreened_plasma_energy_over_polarisations_eV": 2.86, "polarisation_of_plasmon_and_onset": "along c", "lowest_plasmon_eV": 11.5, "interband_onset_eV": null, "reflectance_percent": {"450 nm": 57, "550 nm": 57, "633 nm": 58, "650 nm": 58}, "permittivity_at_633_nm": {"ε1": -3.9, "ε2": 22}, "interband_ε2": {"0.5 eV": 84, "0.75 eV": 46, "1 eV": 45, "1.25 eV": 37, "1.5 eV": 27, "2 eV": 22, "3 eV": 14, "5 eV": 5.4}, "plasmonic_quality_−ε1/ε2_at_633_nm": 0.18, "colour_CIELAB": {"L*": 80, "a*": 1, "b*": 0, "C*": 1}, "sunlight_absorbed_by_an_opaque_piece_percent": 38, "daylight_through_a_10_nm_film_percent": 22, "width_of_hyperbolic_range_eV": 0.0, "absorption_of_a_small_sphere_in_water_um2_per_um3": {"400 to 700 nm": 15, "700 to 1350 nm": 4.7}, "mean_interband_ε2_from_800_to_2500_nm": 44}, "structure": {"cell": {"a": 8.119, "c": 4.703}, "sites": [["Ba", "1a", 0, 0, 0], ["Au", "3j", 0.5423, 0.0872, 0], ["Au", "3k", 0.0805, 0.3723, 0.5], ["Sb", "1c", "1/3", "2/3", 0], ["Sb", "3k", 0.3694, 0.3021, 0.5]], "relaxed_in": "r²SCAN", "starting_structure": "a calculated one from the Alexandria database"}, "ground_state": {"method": "r²SCAN", "program": "dft", "energy_above_hull_meV_per_atom": 75, "magnetic_order": "none"}, "notes_on_the_results": {"notes": ["The free electrons' plasma energy is 3.41 eV (2.9 across c and 4.3 along c). The plasmon is given for light polarised along c, where the crystal conducts best. That polarisation's ε₁ first rises through zero at 1.96 eV, but with an ε₂ of 15 that is too damped to count as a plasmon. The lowest zero that is sharp, or has little loss, is the plasmon at 11.50 eV.", "For light polarised along c, the ε₂ of the transitions between bands is already over 1 at 0.3 eV, the lowest energy that is looked at, so no onset is given. A clear window, in which it stays under 1 just above the plasmon, is looked for only where the plasmon lies under 5 eV.", "At 633 nm, by axis, ε is −5.9 + 25i across c and 0.03 + 16i along c. Depending on the polarisation, it reflects 62% across c and 50% along c, a contrast of 12 points.", "The absorption of a small sphere of it in water has no strong, clear peak between 0.5 and 5 eV, but rises to 96 μm² per μm³ by 5 eV. The sphere's plasmon needs ε₁ near −3.5 and a small ε₂.", "From 0.80 eV to 1.13 eV, ε₁ is negative for one polarisation and positive for another, and that is the widest of several such stretches. But to count as hyperbolic it has to be larger in size than ε₂ in both, and no such range is 0.05 eV wide. Within that stretch it comes nearest at 0.96 eV, where ε is 12 + 47i across c and −22 + 41i along c."]}, "run_times": {"this_property": ["r²SCAN single point with independent-particle optics (11 atoms, 243 k-points, 174 bands, k·p interpolation between the k-points): 3.3 min on 4 vCPUs (Intel Xeon)."]}}